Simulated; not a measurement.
{"film": "amorphous In–Ga oxide (In:Ga = 1:2)", "defect": "one added H", "method": "Plane-wave PAW DFT in VASP 6.6.1, with the potentials In_d, Ga_d_GW, Zn, O and H, at 450 eV, in a periodic amorphous cell of about 72 metal atoms, made self-consistent at the one k-point (¼, ¼, ¼). Each run begins with a rough one in PBEsol, which in a charged cell gives a BRMIX warning, as it starts from neutral atoms. Every run is a single point at a structure that r²SCAN relaxed in our DFT code, in a cell that a learned potential had quenched. A defect's structure is a minimum from a search about one site. It needn't be the lowest there, nor its charge the stable one. The cell has one defect for about 100 O, and a uniform background cancels any charge. Its O are matched to the perfect film's by the least movement, which also names any vacant site, and a distance from the defect is from the nearest of that site and its H. r²SCAN and LAK are meta-GGAs, and HSE06 is a screened hybrid. A quadrupole coupling, as NMR sees it, is C_Q = eQV_zz/h, where V_zz is the largest principal value in size of the electric field gradient at the nucleus, with the atoms at rest and no spin. η is that tensor's asymmetry, from 0 to 1, and near 1 the sign of C_Q means little. Q is 2.85783 for ²H, −25.58 for ¹⁷O, 772 for ¹¹⁵In, 107 for ⁷¹Ga and 122 for ⁶⁷Zn, in mb (Pyykkö, Mol. Phys. 116, 1328, 2018), the last good to 8%. The cores are frozen, so their polarisation is left out. The atoms described are any H, any hydroxyl's O, the nearest metal to any H on metal and, where electrons are trapped, the nearby metal or pair of metals whose spheres gain most s electrons in r²SCAN. Beside an H, those must also match the metals that hold the electrons in our DFT code. If that leaves no O or no metal, the most changed one is added, which is that within 4 Å whose 1s level the defect moves most, up or down. In, Ga and Zn count as bonded to O within 2.65, 2.35 and 2.5 Å, and to H within 2.45, 2.2 and 2.25, and H to O within 1.3.", "film's_making": "The film is modelled by 8 cubic, periodic and stoichiometric cells of 180 atoms, with no surface and no hydrogen of their own. A learned potential cooled each from a melt, at 10 K/ps from 1,900 to 700 K, at no pressure. r²SCAN relaxed the cells to zero pressure, though a cube keeps a shear stress of about 1 GPa, and aged them: it put a vacancy (neutral, and +2) or a proton at each O, or a hydride beside each metal atom, relaxed, undid that and relaxed again, and kept any form that was over 0.04 eV lower with no O–O or metal–metal bond. A wider search can still find lower ones. A sputtered or ALD film isn't made so, and its structure may differ.", "known_errors": "Against PySCF's r²SCAN with all electrons in 11 small molecules, the gradients at In, Ga and Zn were on average 10 to 12% too small with the usual potentials, and 2 to 4% with semicore ones, which free the next s and p shells. With either they were about 4% too small at O, and 3% too large at H. In four cells of amorphous InGaZnO₄, semicore potentials raised In's by 10%, Ga's by 9% and Zn's by 4%. No value here is corrected for that. In five defects' cells with the usual potentials, a cutoff of 600 eV or four k-points moved an element's in r²SCAN by under 1% on average. No larger cell was tried, and no second code has repeated a film.", "lab_check": "Against seven measured couplings of Zn, Ga and O in crystalline oxides and hydroxides, r²SCAN's median miss was 20%, which misses our bar of 15%, LAK's 20% and HSE06's 18%. r²SCAN's were 20 to 26% too small at three Ga, 43% at the one Zn, and up to 17% too large at three O. With semicore potentials, which we tried afterwards, its median miss was 18%. We found none at In or H, or in a film.", "series": "Quadrupole couplings: added H atoms in amorphous In–Ga oxide (In:Ga = 1:2)", "cell": {"name": "cell 1, site 152", "atoms_with_no_defect": "In24 Ga48 O108", "side_Å": 13.02, "film's_density_g/cm³": 5.82}, "charge": "−1", "hydrogen_is": "H on metal", "atoms_within_4_Å_of_the_defect_or_described_below,_by_their_numbers_in_this_cell,_xyz_in_Å": "H 180: 0.00 0.00 0.00; In 2: -0.73 1.44 -0.89; Ga 40: 0.90 -1.49 1.26; O 109: 2.42 -0.88 0.30; O 85: -0.27 -2.66 0.47; O 158: 0.42 -0.54 2.77; O 124: -1.42 2.19 1.21; O 152: -2.81 0.69 -0.58; O 89: 1.06 2.34 -1.57; Ga 60: 2.45 -1.02 -1.58; O 136: -0.68 0.78 -2.99; O 149: -0.61 -2.07 -2.35; Ga 52: -2.96 1.20 1.15; O 119: 1.77 -0.16 -2.97; O 132: -2.80 -0.29 2.28; Ga 26: 0.11 -0.87 -3.60; O 94: -1.81 3.19 -1.44; In 19: 0.35 -3.70 -1.34; Ga 37: 1.14 1.73 -3.39; O 142: 2.11 -2.77 -1.91", "about_this_form": ["The perfect film here is a lower form of the cell, to which the search for this defect led.", "This form came from a search for H on metal, which usually isn't the lowest at this charge: in r²SCAN a hydroxyl beside a metal–metal bond is often lower."], "nuclei": [{"nucleus": "²H of atom 180", "is": "an H on metal", "neighbours_(and_how_many_O_each_metal_has)": "In at 1.84 Å (5 O), Ga at 2.15 Å (4 O); nearest O at 2.59 and 2.72 Å", "C_Q_MHz": {"r²SCAN": 0.055, "LAK": 0.058, "HSE06": 0.057}, "η": {"r²SCAN": 0.07, "LAK": 0.08, "HSE06": 0.07}}, {"nucleus": "¹⁷O of atom 89", "is": "the most changed O within 4 Å", "neighbours_(and_how_many_O_each_metal_has)": "Ga at 1.92 Å (6 O), In at 2.08 Å (6 O), In at 2.13 Å (5 O)", "from_the_defect_Å": 3.02, "in_the_perfect_film": "Ga at 1.95 Å (6 O), In at 2.04 Å (5 O), In at 2.12 Å (6 O)", "moved_from_there_Å": 0.12, "in_the_perfect_film_in_r²SCAN": {"C_Q_MHz": 4.79, "η": 0.93}, "C_Q_MHz": {"r²SCAN": 4.87, "LAK": 4.52, "HSE06": 5.11}, "η": {"r²SCAN": 0.45, "LAK": 0.4, "HSE06": 0.48}}, {"nucleus": "¹¹⁵In of atom 2", "is": "the nearest metal to an H on metal", "neighbours": "O at 2.13, 2.13, 2.20, 2.23 and 2.34 Å; H at 1.84 Å; nearest metal Ga at 3.03 Å", "from_the_defect_Å": 1.84, "in_the_perfect_film": "O at 2.04, 2.04, 2.12, 2.14 and 2.23 Å; nearest metal Ga at 3.02 Å", "moved_from_there_Å": 0.39, "in_the_perfect_film_in_r²SCAN": {"C_Q_MHz": -257, "η": 0.53}, "C_Q_MHz": {"r²SCAN": 255, "LAK": 251, "HSE06": 267}, "η": {"r²SCAN": 0.9, "LAK": 0.9, "HSE06": 0.88}}], "other_atoms_within_4_Å": {"columns": "the atom (and its neighbours), its distance from the defect in Å, C_Q in MHz in the perfect film in r²SCAN, the same here in r²SCAN, LAK and HSE06, and η here in r²SCAN", "rows": ["Ga 40 (4 O and 1 H, was 4 O) 2.15 -10.9 17.5 18.1 18.4 0.65", "O 109 (Ga3) 2.59 5.24 5.19 4.92 5.34 0.23", "O 85 (In2Ga) 2.72 6.12 6.84 6.42 7.07 0.44", "O 158 (InGa2) 2.85 5.93 6.27 5.91 6.49 0.20", "O 124 (InGa2) 2.88 5.65 5.48 5.14 5.67 0.49", "O 152 (InGa2) 2.95 5.04 4.96 4.63 5.14 0.70", "Ga 60 (4 O) 3.09 -21.4 -21.8 -21.8 -22.7 0.83", "O 136 (In2Ga2) 3.16 3.36 2.70 2.54 2.84 0.57", "O 149 (InGa2) 3.19 4.96 5.43 4.99 5.70 0.82", "Ga 52 (4 O) 3.39 8.8 6.2 6.1 6.3 0.17", "O 119 (Ga3) 3.46 4.85 4.93 4.61 5.10 0.54", "O 132 (InGa2) 3.62 3.38 4.72 4.41 4.92 0.07", "Ga 26 (4 O, was 5 O) 3.70 23.4 -22.0 -22.1 -23.0 0.88", "O 94 (In2Ga) 3.94 4.59 5.63 5.21 5.91 0.18", "In 19 (6 O) 3.95 120 93 91 97 0.77", "Ga 37 (6 O) 3.97 10.1 13.2 13.3 13.6 0.46", "O 142 (In2Ga) 3.97 4.26 4.28 3.88 4.51 0.46"]}, "run_times": ["r²SCAN ground state, with core levels and field gradients, in VASP, 2 runs (180 to 181 atoms): 669 to 672 s each on 16 vCPUs (AMD EPYC, Intel Xeon).", "LAK ground state, with core levels and field gradients, in VASP (181 atoms): 1,152 s on 16 vCPUs (AMD EPYC).", "HSE06 ground state, with core levels and field gradients, in VASP (181 atoms): 3,180 s on 16 vCPUs (Intel Xeon)."]}